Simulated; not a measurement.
{"formula": "ZrCo3Ga2", "space_group": "P-3m1", "property": "plasma frequency and Fermi velocity", "method": {"name": "r²SCAN", "program": "The DFT code and BoltzTraP2 26.3.1", "known_error": "In our tests on 28 metals, its plasma frequencies missed the measured ones by 13% in the median and were mostly too high, most of all in the magnets Fe and FeSn, at 1.7 and 2.6 times the measured."}, "notes": ["BoltzTraP2 interpolated the bands from 474 irreducible k-points. The sums over the Fermi surface are at 300 K, without spin–orbit coupling, averaged over magnetic domains. The plasma frequency is Drude's, unscreened. All electrons are taken to have one mean free path λ, which isn't calculated. Correlations that make electrons heavier are left out.", "These are the figures of the magnetic order that is given, and can change much with that order.", "The remaining notes are on the crystal's structure and ground state.", "r²SCAN puts the magnetic metals Cr, Fe and Co too low in energy beside many of their compounds, so one that has been made can seem unstable, most of all where that element is among its competing phases.", "r²SCAN can give a metal moments that are too large, or that the real one lacks, and can choose the wrong order."], "caution": "The crystal's structure or ground state is in some doubt; see the notes after the results.", "values": {"plasma_frequency_eV": 2.89, "rms_fermi_velocity_1e5_m_per_s": 3.92, "resistivity_times_mean_free_path_1e-16_ohm_m2": 24.2, "lowest_plasma_frequency_eV": 2.33, "highest_plasma_frequency_eV": 3.13, "resistivity_times_mean_free_path_along_best_axis_1e-16_ohm_m2": 20.7, "resistivity_times_mean_free_path_along_worst_axis_1e-16_ohm_m2": 36.2}, "structure": {"cell": {"a": 4.212, "c": 10.331}, "sites": [["Zr", "2d", "1/3", "2/3", 0.1713], ["Co", "2c", 0, 0, 0.2639], ["Co", "2d", "1/3", "2/3", 0.4243], ["Co", "2d", "1/3", "2/3", 0.9161], ["Ga", "1a", 0, 0, 0], ["Ga", "1b", 0, 0, 0.5], ["Ga", "2d", "1/3", "2/3", 0.6643]], "relaxed_in": "r²SCAN", "starting_structure": "a calculated one from the Alexandria database"}, "ground_state": {"method": "r²SCAN", "program": "dft", "energy_above_hull_meV_per_atom": 36, "magnetic_order": "antiferromagnetic"}, "notes_on_the_results": {"notes": ["The plasma frequency is 3.13 eV in the ab plane and 2.33 along c, with a root mean square of 2.89. On their own k-mesh, these sums have 0.27 states per eV and atom at the Fermi level.", "The resistivity times λ is 20.7 × 10⁻¹⁶ Ω m² in the ab plane and 36.2 along c, with a harmonic mean of 24.2.", "The remaining notes are on the crystal's structure and ground state.", "In its magnetic order, a distortion strains the crystal by up to 2.6% and shifts atoms by up to 0.04 Å, which is averaged out in the structure that is given."]}, "run_times": {"this_property": ["r²SCAN single point with band energies, 8 runs (24 atoms, 294 k-points, spin-polarised): from 56 s (bands at 72 k-points) to 2.0 min (bands at 160 k-points) on 16 vCPUs (AMD EPYC), summing to 13 min.", "BoltzTraP2, band interpolation and Boltzmann transport, 3 runs (24 atoms): from 3 s (16 bands, 72 irreducible k-points) to 4 s (18 bands, 474 irreducible k-points) on 4 vCPUs (Intel Xeon), summing to 10 s.", "Together these used 3.5 vCPU-hours."]}}